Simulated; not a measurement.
{"formula": "Rb3AuPb4", "space_group": "Pmmn", "property": "band gap", "method": {"name": "HSE06, without phonons or spin–orbit coupling, but for the values that name the coupling", "program": "dft"}, "notes": ["The change that spin–orbit coupling makes to the gap is from HSE06 made self-consistent with it.", "Coordinates of k are in the reciprocal axes of the conventional cell."], "caution": "The crystal's structure or ground state is in some doubt; see the notes after the results.", "values": {"band_gap_eV": 0.67, "gap_type": "indirect", "valence_top_at": "zone-boundary point k = (0.5, 0.5, 0.5)", "conduction_bottom_at": "zone-boundary point k = (0.5, 0.5, 0)", "least_direct_gap_eV": 0.88, "least_direct_gap_at": "zone-boundary point k = (0.5, 0.5, 0)", "band_gap_with_spin_orbit_eV": 0.72, "least_direct_gap_with_spin_orbit_eV": 0.83}, "structure": {"origin_choice": 2, "cell": {"a": 7.182, "b": 13.408, "c": 6.896}, "sites": [["Rb", "2a", 0.25, 0.25, 0.0528], ["Rb", "4e", 0.25, 0.0001, 0.6753], ["Au", "2b", 0.25, 0.75, 0.8159], ["Pb", "4e", 0.25, 0.6292, 0.1674], ["Pb", "4f", 0.5213, 0.25, 0.5351]], "relaxed_in": "r²SCAN", "starting_structure": "a calculated one from the Materials Project"}, "ground_state": {"method": "r²SCAN", "program": "dft", "energy_above_hull_meV_per_atom": 0, "band_gap_eV": 0.54, "band_gap_with_spin_orbit_eV": 0.58, "magnetic_order": "none"}, "notes_on_the_results": {"notes": ["The coupling changes the ground state's gap, and its direct gaps on average, by so little that the bands are taken not to be inverted by it.", "The remaining notes are on the crystal's structure and ground state.", "The crystal's relaxation moved far from the starting structure."], "on_the_method": {"known_error": "In our tests on 27 semiconductors to which it gave under 1 eV, HSE06 missed the measured gap by 0.2 eV on average."}}, "run_times": {"this_property": ["HSE06 single point with band energies, 2 runs (16 atoms): 34 s (18 k-points, bands at 6 k-points) and 38 s (24 k-points, bands at 4 k-points) on 32 vCPUs (AMD EPYC).", "HSE06 single point with band energies (16 atoms, 8 k-points, bands at 4 k-points): 36 s on 16 vCPUs (AMD EPYC).", "HSE06+SOC single point with band energies (16 atoms, 18 k-points, bands at 2 k-points): 6.4 min on 16 vCPUs (AMD EPYC).", "Together these used 2.5 vCPU-hours."]}}